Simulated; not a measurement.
{"formula": "Sr5Cu2O8", "space_group": "I4/mmm", "property": "refractive index and optical absorption", "method": {"name": "r²SCAN by independent particles, moved to HSE06's gap, without excitons, local fields, phonons or spin–orbit coupling", "program": "dft"}, "notes": ["The onsets share the error of HSE06's gap. In our one test on a compound with trivalent Cu, Ag or Au, the mixed-valent AgO, HSE06's gap was a few tenths of an eV narrower than the measured one, though it often overstates other metals' gaps between d levels.", "Coordinates of k are in the reciprocal axes of the conventional cell.", "The remaining notes are on the crystal's structure and ground state.", "In our tests on oxides and fluorides of Cu or Ag that is beyond divalent, the gap in r²SCAN was typically 45 to 65% narrower than HSE06's, which may itself be too wide."], "caution": "Some of these results are doubtful; see the notes after them.", "values": {"refractive_index_at_long_wavelengths": 2.11, "electronic_permittivity": 4.44, "refractive_index_at_589_nm": 2.25, "refractive_index_at_589_nm_by_polarisation": {"across c": 2.41, "along c": 1.89}, "birefringence_at_long_wavelengths": 0.376, "birefringence_at_589_nm": 0.526, "abbe_number": null, "onset_of_direct_absorption_at_1_per_μm_eV": 2.82, "onset_above_band_gap_eV": 0.79, "onset_of_direct_absorption_at_10_per_μm_eV": 3.18, "direct_absorption_at_589_nm_per_μm": 0, "efficiency_of_an_ideal_solar_cell_0.5_μm_thick_by_direct_absorption_percent": 6.1}, "structure": {"cell": {"a": 8.067, "c": 6.519}, "sites": [["Sr", "2a", 0, 0, 0], ["Sr", "8h", 0.2761, 0.2761, 0], ["Cu", "4d", 0, 0.5, 0.25], ["O", "16n", 0, 0.2689, 0.2344]], "relaxed_in": "r²SCAN", "starting_structure": "a calculated one, made by putting other elements into a structure from the Materials Project or the Crystallography Open Database and relaxing it with the learned potential PET-OMat"}, "ground_state": {"method": "r²SCAN", "program": "dft", "energy_above_hull_meV_per_atom": 36, "magnetic_order": "none"}, "notes_on_the_results": {"notes": ["The shift to HSE06's gap, of 1.21 eV, is probably set by d or f levels. It would then be false for the other transitions, and this spectrum far from the real one.", "Every transition is moved up by 1.21 eV, which makes the least direct gap 2.03 eV, as in HSE06. That is also its band gap.", "The transition across r²SCAN's least direct gap, at the zone-boundary point k = (1, 0, 0), is forbidden or nearly so: its Kane energy 2|p|²/m is under 0.01 eV. The first transition at that point whose mean Kane energy is 1 eV or more lies 1.72 eV higher.", "Direct absorption that is under 1 per μm, but can still matter in a thick piece, begins at the least direct gap of 2.03 eV.", "Some polarisation reaches 1 per μm at 2.77 eV, and at 3.20 eV all of them do, a spread of 0.43 eV. By axis, it is first reached at 2.77 eV across c and 3.20 eV along c.", "Up to 9 eV, the mean ε₂, smoothed, has peaks of 4.8 at 3.4 eV and 4.7 at 5.1 eV.", "The mean index rises by 0.1618 from 656 to 486 nm, for an Abbe number of 7.7, which doesn't count, since the crystal absorbs at or near those wavelengths.", "Sunlight (AM1.5G) offers 14.0 mA/cm² above the band gap of 2.03 eV, of which a film 500 nm thick on a mirror, with no reflection at its front, absorbs 3.9. With only the radiative loss of a perfect absorber with that gap, a film's efficiency would be 6.1%. That is as uncertain as the absorption near the edge.", "The shift exceeds the gap that it corrects, so the strength of the absorption near the edge is uncertain.", "If this gap lies between the filled and the empty d levels of Cu, HSE06 may overstate it, since in pyrite it sets such levels over 1 eV farther apart than GW does (Zhang and Jiang, 2021, Front. Chem. 9, 747972). The onsets would then be too high, and the index too low.", "In hindsight, the test on AgO probably shows no error of HSE06's."], "on_the_method": {"known_error": "In our test on pyrite, in which so large a shift was set by d levels, this method put the edge of absorption over 1 eV too high."}}, "run_times": {"this_property": ["HSE06 single point with band energies (15 atoms, 4×4×4 k-mesh, bands at 3 k-points): 27 s on 16 vCPUs (AMD EPYC).", "r²SCAN single point with independent-particle optics, 2 runs (15 atoms, 192 k-points): 14 s (1 k-point for the optics, 45 empty bands) and 4.0 min (71 empty bands) on 4 vCPUs (AMD EPYC).", "Together these used 24 vCPU-minutes."]}}